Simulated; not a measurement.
{"fragment": "CH3F", "formula": "CH3F", "face": "δ-Ni₂Si(100)", "about": "Part of a network of reactions for the thermal atomic layer deposition of Ni2Si on itself. The slab was cut from the crystal at rev-vdW-DF2's lattice (a = 5.016, b = 3.715, c = 7.040 Å), and is 6.9 Å thick, with its lowest 44% of atoms held and Ni outermost. In rev-vdW-DF2 it had the lowest surface energy, by only 1 to 3%, of 57 endings of 9 low-index faces that aren't polar, each in its smallest cell, at chemical potentials midway between those of the film's equilibria with its two neighbouring solids. In rev-vdW-DF2's tests of this slab with Cl, CO and an adatom, a finer k-mesh than the energies' moved an energy of adsorption by up to 0.007 eV (0.5%), a wider cell (where the site was the same) by 0.009 eV (0.7%), and more held layers by 0.07 eV (5.0%), where the percentages are of those energies' mean size. The film is taken to be this form of the crystal, though it may grow in another, or be amorphous.", "method": "Plane-wave PAW DFT. rev-vdW-DF2 made the structures and vibrations, from starts that learned potentials proposed, and r²SCAN+rVV10, optB88-vdW and RPBE are single points on those structures. optB88-vdW is close kin to rev-vdW-DF2, so their agreement shows little, and RPBE has no dispersion, so it binds large fragments too weakly. A star marks what is adsorbed. Each fragment is alone in its cell on a clean face, where a film that grows is crowded and rough. Energies are electronic, with no zero-point energy unless they say so. The slab is Ni48Si24, with its lowest 32 atoms held, in a cell of 1.05 nm² by 25 Å, with a dipole correction. Its k-mesh is 2×2 shifted for structures and 3×3 for energies, which are extrapolated from a Gaussian smearing of 0.2 eV. Each energy had a search for lower electronic states. rev-vdW-DF2's also tested for a magnet, and the other methods have spin only where it found one. Free molecules and solids were relaxed in rev-vdW-DF2 too, in cells and meshes of their own, and each method has one cutoff for them and the slab. Atoms count as bonded within 1.22 times the sum of their covalent radii plus 0.1 Å, and hollows of different stacking aren't told apart. Wavenumbers are with the slab held still, so by the reduced mass the stretch of a bond to one of its atoms is too low, by up to about half where that atom is much the lighter.", "search": "The learned potential PET-MAD relaxed 40 starts, which were made by docking it at random sites. It then tried 16 changes to the lowest. Another learned potential relaxed 96 more starts. DFT relaxed 5 of the proposed structures.", "known_errors": ["Against 9 binding energies of H, O and small molecules on Ru, Rh and Ir, derived from measurements, the mean absolute error was 0.33 eV (29% of the mean size) in rev-vdW-DF2, 0.49 (43%) in r²SCAN+rVV10, 0.33 (29%) in optB88-vdW and 0.29 (25%) in RPBE. In rev-vdW-DF2, all of them were too strong. RPBE's error is mostly that of NH₃ and two alkanes, which it binds too weakly or not at all. In rev-vdW-DF2, 7 differences between them of over 0.2 eV (0.61 on average) were 25% off, and 100% had the right sign. So rev-vdW-DF2 missed our pass mark (0.2 eV and 25%, with differences under 50% off and 85% right in sign). Trends between faces are barely tested. No measured case had a halogen, a precursor or a large ligand, or was on Mo or a compound.", "A random 75 early fragments were searched again, about three times as hard and from another seed. In rev-vdW-DF2 that found a state over 0.1 eV lower (3% of a mean formation energy) in 6 of them, by at most 0.8 eV. The larger ones among them had had about 50 to 65 starts on PET-MAD, where later ones have 112."], "adsorption_energy_eV": {"reaction": "CH3F(g) → CH3F*", "rev-vdW-DF2": -0.37, "r²SCAN+rVV10": -0.5, "optB88-vdW": -0.42, "RPBE": -0.01, "range": "0.49 eV, 151% of their mean size (0.13 eV without RPBE)", "signs": "too near zero to tell"}, "formation_energy_eV": {"reaction": "CH4(g) + HF(g) → CH3F* + H2(g)", "rev-vdW-DF2": 0.74, "r²SCAN+rVV10": 0.7, "optB88-vdW": 0.66, "RPBE": 1.2, "range": "0.54 eV, 65% of their mean size (0.08 eV without RPBE)", "signs": "agree"}, "desorption": {"about": "Whole, by detailed balance with an ideal gas, assuming that every collision sticks with no barrier, on 15 sites a nm². It may react sooner. The adsorbate's atoms vibrate harmonically on a rigid slab, with imaginary modes and those under 50 cm⁻¹ raised to that, which understates the entropy of what is loosely bound.", "°C": [200, 300, 400], "rev-vdW-DF2_zero_point_change_on_adsorbing_eV": 0.03, "free_energy_of_adsorption_at_10_Pa_eV": {"rev-vdW-DF2": [0.68, 0.88, 1.08], "r²SCAN+rVV10": [0.55, 0.75, 0.95], "optB88-vdW": [0.64, 0.84, 1.04]}, "log10_rate_constant_per_s": {"rev-vdW-DF2": [11.4, 11.9, 12.2], "r²SCAN+rVV10": [10.0, 10.7, 11.2], "optB88-vdW": [10.9, 11.5, 11.9], "range": [1.4, 1.2, 1.0]}, "unbound_at_this_structure_or_too_weakly_bound_for_a_rate_in": ["RPBE"]}, "in_rev-vdW-DF2": {"bonded": "F to 1 Ni", "bonds_to_the_slab_Å": {"F5–Ni(s)": [2.19]}, "own_bonds_Å": {"C1–H2": 1.1, "C1–H3": 1.1, "C1–H4": 1.1, "C1–F5": 1.43}, "bader_charge_e": -0.01, "bader_charges_e": {"C1": 0.49, "H2": 0.05, "H3": 0.05, "H4": 0.05, "F5": -0.64}, "work_function_eV": {"clean": 4.95, "with_it": 4.33}, "d_band_centre_of_the_bonded_atoms_when_clean_eV": -1.33, "largest_move_of_a_slab_atom_Å": 0.05, "wavenumbers_cm-1": "47 49 72 115 126 188 927 1142 1145 1418 1425 1432 2952 3042 3066", "structure_Å": "C1 0.00 0.00 2.80; H2 -0.68 0.74 2.36; H3 0.11 0.14 3.89; H4 -0.32 -1.02 2.55; F5 1.29 0.20 2.23; Ni(s) 1.50 0.23 0.05"}, "run_times": ["a search for a fragment's poses with the learned potential PET-MAD (77 atoms): 174 s on 16 vCPUs (AMD EPYC).", "relaxations with a learned potential, and not DFT (77 atoms): 12 s on one shared H100.", "rev-vdW-DF2 relaxation of a slab, 6 runs (72 to 77 atoms): 23 to 359 s each on 16 vCPUs (AMD EPYC, Intel Xeon).", "rev-vdW-DF2 single point on a slab, with a search for lower electronic states, 3 runs (72 to 77 atoms): 17 to 378 s each on 16 vCPUs (AMD EPYC).", "r²SCAN+rVV10 single point on a slab, with a search for lower electronic states, 2 runs (72 to 77 atoms): 100 to 173 s each on 16 vCPUs (AMD EPYC, Intel Xeon).", "optB88-vdW single point on a slab, with a search for lower electronic states, 2 runs (72 to 77 atoms): 37 to 70 s each on 16 vCPUs (AMD EPYC, Intel Xeon).", "RPBE single point on a slab, with a search for lower electronic states, 2 runs (72 to 77 atoms): 30 to 48 s each on 16 vCPUs (AMD EPYC).", "rev-vdW-DF2 force constants of an adsorbate by finite differences in the DFT code (77 atoms): 388 s on 16 vCPUs (AMD EPYC)."]}